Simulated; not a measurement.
{"formula": "Y2Ru2Zn", "space_group": "C2/c", "property": "relaxed structure and formation energy", "method": {"name": "r²SCAN", "program": "dft", "known_error": "On alloys and other crystals with few anions or none in our tests, it missed measured formation enthalpies by 0.05 eV per atom and volumes by 1.5% on average. Its competing phases and elements may have used any of our builds. Put on one zero, their energies agreed within 0.13 meV per atom in nine of ten, but about one magnetic run in fifty ended in another state."}, "notes": ["A learned potential took the relaxation's first steps, and DFT finished it. No distortion of lower symmetry was looked for, except any that an order of spins or orbitals brings, so the crystal may be unstable against one.", "The hull is built from a list of measured and predicted phases of these elements, in the same method. Most of those were relaxed by a learned potential and then loosely by DFT, which in a few left the potential's cell as it was.", "In our tests the cohesive energies of 22 transition metals missed by 0.4 eV per atom on average, and a compound carries its elements' errors in proportion.", "The states at the Fermi level are averaged over about 0.1 eV.", "The formation energy is relative to hcp Y (ferromagnetic in r²SCAN, unlike the real metal; the moments lower that metal by about 40 meV per Y atom), hcp Ru and hcp Zn.", "The calculation leaves out spin–orbit coupling, which is strong on Ru, and can change or remove the moments, and with them the order and any gap."], "caution": "Some of these results are doubtful; see the notes after them.", "structure": {"cell": {"a": 9.562, "b": 5.446, "c": 7.964, "beta": 105.32}, "sites": [["Y", "8f", 0.1479, 0.1483, 0.1482], ["Ru", "8f", 0.1384, 0.3549, 0.5091], ["Zn", "4e", 0, 0.6353, 0.25]], "relaxed_in": "r²SCAN", "before_relaxation": {"source": "a calculated one from the Alexandria database", "space_group": "C2/c", "cell": {"a": 9.618, "b": 5.475, "c": 8.004, "beta": 105.3}, "sites": [["Y", "8f", 0.1478, 0.1485, 0.1484], ["Ru", "8f", 0.1368, 0.3554, 0.5073], ["Zn", "4e", 0, 0.6422, 0.25]]}}, "values": {"formation_energy_eV_per_atom": -0.325, "energy_above_hull_meV_per_atom": 43, "cohesive_energy_eV_per_atom": 4.79, "band_gap_eV": 0.0, "states_at_fermi_level_per_eV_per_atom": 0.62, "unenhanced_sommerfeld_coefficient_mJ_per_K2_per_mol_of_atoms": 1.47, "density_g_per_cm3": 7.39, "volume_Å3_per_atom": 20.0, "magnetic_order": "ferromagnetic", "kind_of_order_is_decided_in_this_method": false, "net_moment_μB_per_formula_unit": 0.73, "dimensions_of_bonding": 3, "is_polar": false, "nearest_neighbours_Å": {"Ru–Ru": 2.46, "Ru–Zn": 2.6, "Y–Ru": 2.92}, "neighbours": {"Y": "6 Ru (2 at 2.92, 2 at 2.95 and 2 at 3.11 Å), 4 Zn (1 at 3.21, 1 at 3.25 and 2 at 3.33 Å) and 5 Y (2 at 3.49, 1 at 3.56 and 2 at 3.61 Å)", "Ru": "2 Ru at 2.46 and 3.05 Å, 2 Zn at 2.60 and 2.63 Å and 6 Y (2 at 2.92, 2 at 2.95 and 2 at 3.11 Å)", "Zn": "4 Ru (2 at 2.60 and 2 at 2.63 Å) and 8 Y (2 at 3.21, 2 at 3.25 and 4 at 3.33 Å) [distorted icosahedron]"}, "lowest_mixture_of_other_formulas": [{"formula": "Y3Ru4Zn2", "space_group": "P-1", "share_of_atoms": 0.45, "formation_energy_eV_per_atom": -0.362, "structure_is_by_analogy": true}, {"formula": "Y2RuZn", "space_group": "P4/mmm", "share_of_atoms": 0.4, "formation_energy_eV_per_atom": -0.396, "structure_is_from": "OQMD"}, {"formula": "YRu2", "space_group": "P6_3/mmc", "share_of_atoms": 0.15, "formation_energy_eV_per_atom": -0.314, "structure_is_from": "the Materials Project"}], "energy_above_that_mixture_meV_per_atom": 43}, "notes_on_the_results": {"notes": ["Another structure of this formula, one from OQMD in space group Immm, lies 35 meV per atom below the crystal. That structure has a formation energy of −0.360 eV per atom and 19.9 Å³ per atom, and is listed with 5 atoms in its primitive cell. On its own mesh of k-points, that structure's gap is zero in r²SCAN.", "The magnetic order is undecided, since the lowest states are too close to rank with confidence. DFT often gives a metal weak moments that the real one lacks, so this one's may not be real."]}, "run_times": {"relaxation_and_ground_state": ["The learned potential PET-MAD, first guess at the structure, which DFT may not use (10 atoms): 10 s on 4 vCPUs (Intel Xeon).", "r²SCAN single point, 2 runs (10 atoms): 10 s (48 k-points, spin-polarised) and 11 s (192 k-points, light settings) on 4 vCPUs (AMD EPYC).", "r²SCAN single point, 7 runs (10 atoms, spin-polarised): from 8 s (192 k-points, light settings) to 34 s (500 k-points) on 16 vCPUs (AMD EPYC), summing to 2.2 min.", "r²SCAN relaxation (10 atoms, 196 k-points, spin-polarised, 6 steps): 34 s on 16 vCPUs (AMD EPYC).", "r²SCAN single point, 7 runs (spin-polarised, light settings): from 38 s (20 atoms, 96 k-points) to 6.8 min (40 atoms, 50 k-points) on 16 vCPUs (AMD EPYC), summing to 12 min.", "r²SCAN single point with band energies (10 atoms, 500 k-points, bands at 297 k-points, spin-polarised): 34 s on 16 vCPUs (AMD EPYC).", "Together these used 4.1 vCPU-hours."]}}